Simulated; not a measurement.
{"formula": "Ag5ScF8", "space_group": "C2", "property": "band gap", "method": {"name": "HSE06, without phonons or spin–orbit coupling, but for the values that name the coupling", "program": "dft", "known_error": "In our tests on 80 compounds of Cu or Ag, HSE06 missed the measured gap by 0.35 eV on average, and was usually too narrow."}, "notes": ["Coordinates of k are in the reciprocal axes of the conventional cell."], "values": {"band_gap_eV": 2.8, "gap_type": "indirect", "valence_top_at": "zone-boundary point k = (1, 0, 0)", "conduction_bottom_at": "Γ", "least_direct_gap_eV": 2.85, "least_direct_gap_at": "Γ", "band_gap_with_spin_orbit_eV": 2.72}, "structure": {"cell": {"a": 9.285, "b": 7.385, "c": 7.308, "beta": 125.32}, "sites": [["Ag", "2a", 0, 0, 0], ["Ag", "4c", 0.1649, 0.2396, 0.5366], ["Ag", "4c", 0.1527, 0.4824, 0.9844], ["Sc", "2b", 0, 0.7411, 0.5], ["F", "4c", 0.0013, 0.7457, 0.2223], ["F", "4c", 0.0999, 0.1983, 0.8356], ["F", "4c", 0.1863, 0.5468, 0.6514], ["F", "4c", 0.1976, 0.9225, 0.6272]], "relaxed_in": "r²SCAN", "starting_structure": "a calculated one from the Alexandria database"}, "ground_state": {"method": "r²SCAN", "program": "dft", "energy_above_hull_meV_per_atom": 29, "band_gap_eV": 1.36, "magnetic_order": "none"}, "notes_on_the_results": {"notes": ["The gap with spin–orbit coupling is HSE06's, less the 0.08 eV that the coupling takes from the gap in r²SCAN on this structure.", "The remaining notes are on the crystal's structure and ground state.", "Another structure of this formula, one built by analogy with a form of TlAg₅F₈, in space group I-4, lies 13 meV per atom below the crystal."]}, "run_times": {"this_property": ["HSE06 single point with band energies (14 atoms, 72 k-points, bands at 3 k-points): 67 s on 16 vCPUs (AMD EPYC).", "r²SCAN+SOC single point with band energies (14 atoms, 45 k-points, with a search for the band edges over many further k-points): 40 s on 16 vCPUs (AMD EPYC).", "Together these used 29 vCPU-minutes.", "Of these, the runs added for a study of the band edges with spin–orbit coupling (methods run: r²SCAN+SOC) used 11 vCPU-minutes.", "A calculation may also rest on runs that weren't added for it."]}}